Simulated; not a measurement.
{"formula": "Zr4InPN2", "space_group": "P-6m2", "property": "Bader charges", "method": {"name": "r²SCAN, with Bader's analysis of the density", "program": "our DFT code", "known_error": "In our tests on over 100 crystals, our DFT code's and VASP's mean charges of an element differed by 0.01 e in the median, and by about 0.3 e at most, in perchlorates, where our DFT code's match a calculation with all the electrons."}, "notes": ["Sites are numbered by element in the order of the structure's list, and are given only where an element's atoms differ by 0.05 e or more.", "A Bader charge is not an oxidation state: in a salt it's usually smaller, and in an alloy it also counts how the atoms share the space.", "Our own script averages the atoms' charges, and gives any maximum of the density on a bond between two like atoms of a non-metal or metalloid to those atoms.", "Electrons between the atoms, as in an electride, count as an atom's unless the density has a maximum there."], "values": {"mean_charges_e": {"Zr": 1.64, "In": -0.99, "P": -1.61, "N": -1.97}, "charges_of_unlike_sites_e": {"Zr1": 1.76, "Zr2": 1.51}, "mean_basin_volumes_Å3": {"Zr": 13.8, "In": 28.5, "P": 21.1, "N": 13.0}}, "structure": {"cell": {"a": 3.358, "c": 13.413}, "sites": [["Zr", "2g", 0, 0, 0.3673], ["Zr", "2h", "1/3", "2/3", 0.1832], ["In", "1a", 0, 0, 0], ["P", "1d", "1/3", "2/3", 0.5], ["N", "2i", "2/3", "1/3", 0.2721]], "relaxed_in": "r²SCAN", "starting_structure": "a calculated one from the Open Quantum Materials Database"}, "ground_state": {"method": "r²SCAN", "program": "our DFT code", "energy_above_hull_meV_per_atom": 56, "magnetic_order": "none"}, "run_times": {"this_property": ["Our DFT code, r²SCAN single point with Bader charges (8 atoms, 900 k-points): 23 s on 4 vCPUs (AMD EPYC)."]}}